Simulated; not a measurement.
{"formula": "Li2HgGa2I6", "space_group": "P-1", "property": "electric field gradients and quadrupole couplings", "method": {"name": "r²SCAN+rVV10", "program": "dft", "known_error": "These runs use's own PAW data, which differ from the ground state's."}, "notes": ["The gradients are for atoms at rest. Vzz is the tensor's principal value of largest size. A coupling is the size of eQVzz/h, for the isotope's tabulated quadrupole moment Q (Stone, IAEA, INDC(NDS)-0833, 2021). A site's number counts its element's sites in the structure's order.", "Spin–orbit coupling is left out, which can move the gradients at and beside Hg and I. In our tests it moved some heavy elements' by next to nothing, and Bi's in Bi₂Se₃ by over half.", "We haven't compared a gradient at Hg with measurement, so the known error doesn't cover it.", "The remaining notes are on the crystal's structure and ground state.", "The gap of a halide in r²SCAN+rVV10 is typically 25 to 35% too narrow, by our tests."], "caution": "The crystal's structure or ground state is in some doubt; see the notes after the results.", "structure": {"cell": {"a": 7.01, "b": 6.294, "c": 9.804, "alpha": 96.54, "beta": 93.71, "gamma": 114.69}, "sites": [["Li", "2i", 0.4183, 0.4665, 0.6737], ["Hg", "1a", 0, 0, 0], ["Ga", "2i", 0.1559, 0.8396, 0.1804], ["I", "2i", -0.084, 0.4422, 0.2632], ["I", "2i", 0.3033, 0.1435, 0.4205], ["I", "2i", 0.4844, 0.7525, 0.127]], "relaxed_in": "r²SCAN+rVV10", "starting_structure": "a calculated one from the Alexandria database"}, "values": {"sites": {"Li": {"Vzz_1e21_V_per_m2": 0.083, "asymmetry": 0.36, "isotope": "7Li", "quadrupole_coupling_size_MHz": 0.08, "highest_NQR_line_MHz": 0.041}, "Hg": {"Vzz_1e21_V_per_m2": -81.5, "asymmetry": 0.08, "Vzz_axis": "towards a neighbouring Ga", "isotope": "201Hg", "quadrupole_coupling_size_MHz": 763, "highest_NQR_line_MHz": 382}, "Ga": {"Vzz_1e21_V_per_m2": -9.43, "asymmetry": 0.37, "isotope": "69Ga", "quadrupole_coupling_size_MHz": 39.0, "highest_NQR_line_MHz": 19.9}, "I1": {"Vzz_1e21_V_per_m2": 45.8, "asymmetry": 0.39, "isotope": "127I", "quadrupole_coupling_size_MHz": 762, "highest_NQR_line_MHz": 222}, "I2": {"Vzz_1e21_V_per_m2": 44.6, "asymmetry": 0.47, "isotope": "127I", "quadrupole_coupling_size_MHz": 741, "highest_NQR_line_MHz": 214}, "I3": {"Vzz_1e21_V_per_m2": 46.6, "asymmetry": 0.27, "isotope": "127I", "quadrupole_coupling_size_MHz": 775, "highest_NQR_line_MHz": 229}}}, "ground_state": {"method": "r²SCAN+rVV10", "program": "dft", "energy_above_hull_meV_per_atom": 53, "magnetic_order": "none"}, "notes_on_the_results": {"notes": ["The remaining notes are on the crystal's structure and ground state.", "The crystal's relaxation moved far from the starting structure."]}, "run_times": {"this_property": ["r²SCAN+rVV10 single point with electric field gradients (11 atoms, 120 k-points): 88 s on 4 vCPUs (Intel Xeon)."]}}